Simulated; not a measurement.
{"formula": "Sr3ScSb3", "space_group": "P2_1/c", "property": "refractive index and optical absorption", "method": {"name": "r²SCAN+rVV10 by independent particles, moved to HSE06's gap, without excitons, local fields, phonons or spin–orbit coupling", "program": "dft", "known_error": "In our tests on 54 crystals with direct gaps over 1.2 eV, it missed the refractive index measured below the gap by 3% on average, while Abbe numbers were about a quarter too high, and absorption near the edge was often only half the measured."}, "notes": ["If p, d or f levels of Sb form a band edge, spin–orbit coupling mixes them, which can brighten a weak or forbidden transition, though not one that parity forbids, and can shrink the spread between polarisations.", "The onsets share the error of HSE06's gap. In our tests on 150 semiconductors to which it gave 1 to 4 eV, HSE06 missed the measured gap by 0.3 eV on average, and was up to about 1 eV too narrow in ionic ones.", "Coordinates of k are in the reciprocal axes of the conventional cell.", "The remaining notes are on the crystal's structure and ground state.", "The gap in r²SCAN+rVV10 is typically 20 to 30% too narrow, by our tests."], "values": {"refractive_index_at_long_wavelengths": 2.87, "electronic_permittivity": 8.26, "refractive_index_at_589_nm": 4.02, "refractive_index_at_589_nm_by_polarisation": {"at 36° from c": 3.65, "at 45° from a": 4.13, "along b": 4.26}, "birefringence_at_long_wavelengths": 0.122, "birefringence_at_589_nm": 0.608, "abbe_number": null, "onset_of_direct_absorption_at_1_per_μm_eV": 1.76, "onset_above_band_gap_eV": 0.01, "onset_of_direct_absorption_at_10_per_μm_eV": 2.07, "direct_absorption_at_589_nm_per_μm": 14, "efficiency_of_an_ideal_solar_cell_0.5_μm_thick_by_direct_absorption_percent": 27.5}, "structure": {"cell": {"a": 9.324, "b": 8.369, "c": 13.035, "beta": 98.88}, "sites": [["Sr", "4e", 0.0928, 0.2373, 0.0841], ["Sr", "4e", 0.2223, 0.7399, 0.2254], ["Sr", "4e", 0.4007, 0.1854, 0.8865], ["Sc", "4e", 0.3169, 0.5806, 0.9644], ["Sb", "4e", 0.0969, 0.0771, 0.3362], ["Sb", "4e", 0.2457, 0.6014, 0.4945], ["Sb", "4e", 0.4372, 0.0803, 0.6469]], "relaxed_in": "r²SCAN+rVV10", "starting_structure": "a guess, made by putting other elements into another crystal's structure, and relaxing or resizing it with learned potentials"}, "ground_state": {"method": "r²SCAN+rVV10", "program": "dft", "energy_above_hull_meV_per_atom": 8, "magnetic_order": "none"}, "notes_on_the_results": {"notes": ["Every transition is moved up by 0.38 eV, which makes the least direct gap 1.76 eV, as in HSE06. That is also its band gap, to within 0.02 eV.", "The transition across r²SCAN+rVV10's least direct gap, at a point near k = (0, 0.34, 0), is weak: its Kane energy 2|p|²/m is 0.12 eV, as a mean over polarisations. The first transition at that point whose mean Kane energy is 1 eV or more lies 0.33 eV higher.", "Some polarisation reaches 1 per μm at 1.76 eV, and at 1.92 eV all of them do, a spread of 0.17 eV. The first polarisation lies nearly perpendicular to the bc plane and the last at 3° from c, 84° apart.", "Up to 9 eV, the mean ε₂, smoothed by 0.1 eV, has peaks of 11 at 3.0 eV and 9.2 at 4.9 eV.", "Light of 589 nm lies above the direct gap, so the index there is the real part of a complex one, which we haven't tested and which can change fast with the wavelength. The mean index doesn't rise from 656 nm to 486, where it is 3.64 and 3.58, so it has no Abbe number.", "Sunlight (AM1.5G) offers 20.9 mA/cm² above the band gap of 1.75 eV, of which a film 500 nm thick on a mirror, with no reflection at its front, absorbs 20.5. With only the radiative loss of a perfect absorber with that gap, a film's efficiency would be 27.5%."]}, "run_times": {"this_property": ["HSE06 single point with band energies (28 atoms, 9 k-points, bands at 7 k-points): 34 s on 32 vCPUs (AMD EPYC).", "r²SCAN+rVV10 single point with independent-particle optics (28 atoms, 18 k-points, 422 bands, k·p interpolation between the k-points): 1.8 min on 16 vCPUs (AMD EPYC).", "r²SCAN+rVV10 single point with independent-particle optics (28 atoms, 18 k-points, 1 k-point for the optics, 127 empty bands): 54 s on 16 vCPUs (AMD EPYC).", "Together these used 61 vCPU-minutes."]}}